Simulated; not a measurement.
{"formula": "Cs4HTeI", "space_group": "I4mm", "property": "relaxed structure and formation energy", "method": {"name": "r²SCAN+rVV10", "program": "dft"}, "notes": ["A learned potential took the relaxation's first steps, and DFT finished it. No distortion of lower symmetry was looked for, except any that an order of spins or orbitals brings, so the crystal may be unstable against one.", "The values with spin–orbit coupling rest on a further run, with no atom moved. All the others leave it out.", "The hull is built from a list of measured and predicted phases of these elements, in the same method. Most of those were relaxed by a learned potential and then loosely by DFT, which in a few left the potential's cell as it was.", "A label such as Cs1 counts that element's sites, in the structure's order.", "Our list of phases has no other structure of this formula, so none was compared.", "The gap in r²SCAN+rVV10 is typically 20 to 30% too narrow, by our tests.", "With spin–orbit coupling a gap in r²SCAN+rVV10 is usually too narrow, so it needn't be nearer the real one than the gap without."], "values": {"formation_energy_eV_per_atom": -1.128, "energy_above_hull_meV_per_atom": 36, "cohesive_energy_eV_per_atom": 2.47, "band_gap_eV": 2.48, "gap_is_direct": true, "least_direct_gap_eV": 2.48, "density_g_per_cm3": 4.07, "volume_Å3_per_atom": 45.89, "magnetic_order": "none", "formation_energy_with_spin_orbit_eV_per_atom": -1.123, "band_gap_with_spin_orbit_eV": 2.27, "least_direct_gap_with_spin_orbit_eV": 2.27, "dimensions_of_bonding": 3, "is_polar": true, "nearest_neighbours_Å": {"Cs–H": 2.91, "Cs–Te": 3.73, "Cs–I": 3.87}, "neighbours": {"Cs1": "1 I at 3.87 Å and 4 Te at 4.07 Å [CsITe₄ square pyramid]", "Cs2": "1 H at 3.03 Å, 1 Te at 3.73 Å and 4 I at 4.09 Å [CsHTeI₄ octahedron, angles 79 to 101°]", "Cs3": "2 H at 2.91 Å (154° apart), 2 Te at 3.81 Å, 4 Cs at 4.01 Å and 2 I at 4.05 Å [CsH₂Te₂I₂ octahedron, angles 81 to 99°]", "H": "5 Cs (4 at 2.91 and 1 at 3.03 Å)", "Te": "9 Cs (1 at 3.73, 4 at 3.81 and 4 at 4.07 Å)", "I": "9 Cs (1 at 3.87, 4 at 4.05 and 4 at 4.09 Å)"}, "lowest_mixture_of_other_formulas": [{"formula": "Cs3HTe", "space_group": "P6_3/mmc", "share_of_atoms": 0.714, "formation_energy_eV_per_atom": -0.909, "structure_is_from": "Alexandria"}, {"formula": "CsI", "space_group": "Pm-3m", "share_of_atoms": 0.286, "formation_energy_eV_per_atom": -1.802, "structure_is_from": "the Materials Project"}], "energy_above_that_mixture_meV_per_atom": 36}, "structure": {"cell": {"a": 5.673, "c": 19.965}, "sites": [["Cs", "2a", 0, 0, 0], ["Cs", "2a", 0, 0, 0.3467], ["Cs", "4b", 0, 0.5, 0.1614], ["H", "2a", 0, 0, 0.1948], ["Te", "2a", 0, 0, 0.5337], ["I", "2a", 0, 0, 0.806]], "relaxed_in": "r²SCAN+rVV10", "before_relaxation": {"source": "a calculated one from the Alexandria database", "space_group": "I4mm", "cell": {"a": 5.81, "c": 20.326}, "sites": [["Cs", "2a", 0, 0, 0], ["Cs", "2a", 0, 0, 0.3497], ["Cs", "4b", 0, 0.5, 0.163], ["H", "2a", 0, 0, 0.1961], ["Te", "2a", 0, 0, 0.5366], ["I", "2a", 0, 0, 0.8093]]}}, "notes_on_the_results": {"notes": ["The formation energy is relative to bcc Cs, H₂ molecules, trigonal Te and solid I₂.", "No moments survive from a start with parallel spins.", "The band gap is direct, at Γ."], "on_the_method": {"known_error": "On compounds with a large volume per atom in our tests, it missed measured formation enthalpies by 0.06 eV per atom and volumes by 1.7% on average. Its competing phases and elements may have used any of our builds. Put on one zero, their energies agreed within 0.13 meV per atom in nine of ten, but about one magnetic run in fifty ended in another state."}}, "run_times": {"relaxation_and_ground_state": ["The learned potential PET-MAD, first guess at the structure, which DFT may not use (7 atoms): 7 s on 4 vCPUs (AMD EPYC).", "r²SCAN+rVV10 single point, 2 runs (7 atoms): 6 s (25 k-points) and 18 s (32 k-points, spin-polarised) on 4 vCPUs (Intel Xeon).", "r²SCAN+rVV10 relaxation (7 atoms, 32 k-points, 7 steps): 30 s on 4 vCPUs (Intel Xeon).", "r²SCAN+rVV10 relaxation (7 atoms, 147 k-points, 2 steps): 9 s on 16 vCPUs (AMD EPYC).", "r²SCAN+rVV10 single point with band energies, 2 runs (7 atoms, 32 k-points): 13 s (bands at 4 k-points) and 17 s (bands at 39 k-points) on 4 vCPUs (Intel Xeon).", "r²SCAN+rVV10+SOC single point with band energies (7 atoms, 25 k-points, bands at 6 k-points): 27 s on 4 vCPUs (Intel Xeon).", "r²SCAN+rVV10+SOC single point with band energies (7 atoms, 25 k-points, with a search for the band edges over many further k-points): 9 s on 16 vCPUs (Intel Xeon).", "Together these used 13 vCPU-minutes."]}}